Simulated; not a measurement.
{"formula": "SrAuSi3", "space_group": "I4mm", "property": "surface energy and work function", "of": {"face": "(1 0 1)", "terminations": ["half a plane of Si, with Au at 0.50 Å beneath it as cut", "half a plane of Si, with Sr at 0.98 Å beneath it as cut"]}, "method": {"name": "r²SCAN on a slab", "program": "dft", "known_error": "In our r²SCAN tests, work functions were 0.2 eV too low on average and up to 0.7 (37 faces of 16 crystals), and five elements' mean surface energies within 21% of measurement; compounds' are untested."}, "notes": ["The surface stress is rough: in our test on one face of a metal, it went from 0.8 to 1.9 N/m with the mesh and the thickness.", "The cut leaves half of one plane on each side, and a face that ends in a whole plane can have very different values.", "The cut breaks 20.8 Sr–Si (3.27 to 3.38 Å), 8.3 Au–Si (2.52 Å), 8.3 Sr–Au (3.40 Å) and 4.2 Si–Si (2.53 Å) bonds per nm², for the two new faces together.", "The slab's two sides differ, so its energy and stress are their means, and any pair of numbers is in the order of the terminations.", "The slab is bare and stoichiometric. A learned potential (PET-OMat) chose its cut and starting positions, from which r²SCAN relaxed it, with its middle held. A reconstruction may have been missed, and no other thickness was tried.", "The values leave out spin–orbit coupling."], "values": {"mean_surface_energy_J_per_m2": 0.93, "work_function_eV": [4.54, 2.68], "mean_tensile_surface_stress_averaged_over_directions_N_per_m": -0.1, "outer_atoms_move_out_from_slab_middle_A": [{"Si": -0.09}, {"Si": -0.43}]}, "structure": {"cell": {"a": 4.42, "c": 9.936}, "sites": [["Sr", "2a", 0, 0, 0], ["Au", "2a", 0, 0, 0.3656], ["Si", "2a", 0, 0, 0.6195], ["Si", "4b", 0, 0.5, 0.2431]], "relaxed_in": "r²SCAN", "starting_structure": "a calculated one from the Materials Project", "slab": {"atoms": 40, "thickness_A": 16.2, "surface_cell": {"a": 5.87, "b": 8.57, "gamma": 107.2}}}, "ground_state": {"method": "r²SCAN", "program": "dft", "energy_above_hull_meV_per_atom": 77, "magnetic_order": "none"}, "notes_on_the_results": {"notes": ["Another cut of this face gives 1.0 J/m², as the mean of its two sides.", "Another cut of this face gives 0.93 J/m², as the mean of its two sides."]}, "run_times": {"this_property": ["The learned potential PET-OMat, first guess at the structure, which DFT may not use (5 atoms): 13 s on 4 vCPUs (AMD EPYC).", "The learned potential PET-OMat, screening and relaxations of candidate slabs, 3 runs (at most 112 atoms): from 42 s (1 face) to 2.1 min (12 faces) on 16 vCPUs (AMD EPYC), summing to 3.7 min.", "r²SCAN relaxation in a fixed cell, 6 runs (cell with vacuum): from 13 s (15 atoms, 81 k-points, 4 steps) to 2.9 min (40 atoms, 35 k-points, 9 steps) on 16 vCPUs (AMD EPYC), summing to 8.9 min.", "r²SCAN single point, 7 runs: from 30 s (20 atoms, 169 k-points, cell with vacuum) to 2.7 min (40 atoms, 70 k-points, cell with vacuum) on 16 vCPUs (AMD EPYC), summing to 9.0 min.", "r²SCAN single point, 4 runs: from 32 s (15 atoms, 169 k-points, cell with vacuum) to 68 s (5 atoms, 2,873 k-points) on 4 vCPUs (AMD EPYC), summing to 3.3 min.", "Together these used 6.0 vCPU-hours.", "These runs were for 6 cuts of its faces together."]}}